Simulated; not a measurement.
{"formula": "SmNiGe3", "space_group": "Cmmm", "property": "plasma frequency and Fermi velocity", "method": {"name": "r²SCAN", "program": "Our DFT code and BoltzTraP2 26.3.1", "known_error": "In our tests on 28 metals, its plasma frequencies missed the measured ones by 13% in the median and were mostly too high, most of all in the magnets Fe and FeSn, at 1.7 and 2.6 times the measured."}, "notes": ["BoltzTraP2 interpolated the bands from 1368 irreducible k-points. The sums over the Fermi surface are at 300 K, without spin–orbit coupling. The plasma frequency is Drude's, unscreened. All electrons are taken to have one mean free path λ, which isn't calculated. Correlations that make electrons heavier are left out.", "The remaining notes are on the crystal's structure and ground state.", "Sm is calculated as trivalent, with its 4f electrons held in the core, so their moment and levels are left out. Its PAW file is pslibrary's, regenerated with an added f projector that was set by agreement with VASP."], "structure": {"cell": {"a": 4.104, "b": 21.598, "c": 4.127}, "sites": [["Sm", "4i", 0, 0.1683, 0], ["Ni", "4j", 0, 0.3909, 0.5], ["Ge", "4i", 0, 0.4431, 0], ["Ge", "4j", 0, 0.057, 0.5], ["Ge", "4j", 0, 0.2839, 0.5]], "relaxed_in": "r²SCAN", "starting_structure": "a calculated one from the Materials Project"}, "values": {"plasma_frequency_eV": 4.03, "rms_fermi_velocity_1e5_m_per_s": 6.77, "resistivity_times_mean_free_path_1e-16_ohm_m2": 21.8, "lowest_plasma_frequency_eV": 2.49, "highest_plasma_frequency_eV": 4.72, "resistivity_times_mean_free_path_along_best_axis_1e-16_ohm_m2": 16.1, "resistivity_times_mean_free_path_along_worst_axis_1e-16_ohm_m2": 53.8}, "ground_state": {"method": "r²SCAN", "program": "our DFT code", "energy_above_hull_meV_per_atom": 0, "magnetic_order_without_4f_moments": "none"}, "notes_on_the_results": {"notes": ["The plasma frequency is 4.72 eV along a, 4.49 along c and 2.49 along b, with a root mean square of 4.03. On their own k-mesh, these sums have 0.25 states per eV and atom at the Fermi level.", "The resistivity times λ is 16.1 × 10⁻¹⁶ Ω m² along a, 17.5 along c and 53.8 along b, with a harmonic mean of 21.8."]}, "run_times": {"this_property": ["Our DFT code, r²SCAN single point with band energies, 7 runs (10 atoms, 240 k-points): from 8 s (bands at 96 k-points) to 43 s (bands at 1,368 k-points) on 16 vCPUs (AMD EPYC), summing to 2.4 min.", "BoltzTraP2, band interpolation and Boltzmann transport, 4 runs (10 atoms, 5 bands): from 5 s (96 irreducible k-points) to 14 s (1,368 irreducible k-points) on 4 vCPUs (AMD EPYC), summing to 30 s.", "Together these used 40 vCPU-minutes."]}}